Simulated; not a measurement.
{"formula": "Ba2UBe2P4", "space_group": "C2/m", "property": "orbital make-up of the electronic states", "method": {"name": "r²SCAN, with Löwdin's projections of the states", "program": "our DFT code", "known_error": "In our tests on 61 crystals, our DFT code and VASP agreed within 0.05 eV on a centre and 1 point on a share nine times in ten, but another choice of orbitals often changes a share by 10 to 60% of itself, and typically moves a centre by 0.1 eV, or by 0.3 for an early metal's d and 0.7 for a metal's p."}, "notes": ["Our DFT code projects the states on free atoms' orbitals, made orthogonal by Löwdin's method, and our own script averages over energy, so counts and shares are approximate.", "A shell's centre is the mean energy of the middle 80% of its filled states, over all its element's atoms, and its marks are the means around their 10% and 90% points. Its count includes its share of the bonds, so a formally empty shell has one too.", "Energies are from the Fermi level, and states are counted down to −12 eV, or −17 for Ba 5p, U 6d and P 3p. A shell may have gaps between its marks, so its centre is a mean and needn't be a level. Weight in a distant band can pull a mark far out, and the centre too.", "In reality the 5f states of U are much changed by spin–orbit coupling and by correlation, which are left out, so their figures are only a rough guide.", "Densities of states are of both spins, and are converged to about 5%, except beside narrow peaks and in dips. Those at the Fermi level are averaged over about 0.1 eV, so beside a steep edge they take in its tail.", "The rest of the states lies in shells that aren't named, such as most elements' outer s, or in no orbital, as between the atoms. Most metals' empty p shells aren't projected on, so their neighbours' counts and shares take in part of that weight.", "The empty d shell of Ba is projected on for the shares, and not for the counts.", "The d shells of Ba and U are wide enough to take in part of the neighbours' states, so their weight in the filled states and at the Fermi level can be too high.", "These states are calculated without spin–orbit coupling, which would split Ba 5p.", "The remaining notes are on the crystal's structure and ground state.", "A partly filled 5f shell has several states in r²SCAN, and a calculation can end in one that is up to 0.1 eV per atom above the lowest, with another gap and another ranking of the magnetic orders. In our tests, r²SCAN's volumes for metals with moments on uranium ran from 4% too small to 7% too large.", "DFT can miss strong correlation in the 5f bands of uranium, so the real states at the Fermi level may be quite different.", "r²SCAN can give a metal moments that are too large, or that the real one lacks, and can choose the wrong order."], "caution": "The crystal's structure or ground state is in some doubt; see the notes after the results.", "values": {"filled_shells": {"Ba 5p": {"electrons_per_atom": 6.0, "centre_eV": -14.2, "lower_mark_eV": -14.7, "upper_mark_eV": -13.1}, "U 6d": {"electrons_per_atom": 2.7, "centre_eV": null, "lower_mark_eV": null, "upper_mark_eV": -1.7}, "U 5f": {"electrons_per_atom": 2.9, "centre_eV": -1.26, "lower_mark_eV": -2.8, "upper_mark_eV": -0.5}, "P 3p": {"electrons_per_atom": 4.0, "centre_eV": -3.02, "lower_mark_eV": -5.0, "upper_mark_eV": -1.6}}, "states_at_the_fermi_level_per_eV_per_atom": 0.16, "mean_states_per_eV_per_atom_in_ranges_from_the_fermi_level": {"−1.5 to 0 eV": 0.24, "−0.3 to 0 eV": 0.088, "0 to 0.3 eV": 0.42, "0 to 1.5 eV": 0.87}, "shares_at_the_fermi_level_percent": {"U 5f": 62, "Ba 5d": 15, "P 3p": 7, "U 6d": 6, "the rest": 10}, "states_at_the_fermi_level_per_eV_per_atom_of_its_element": {"Ba 5d": 0.11, "U 6d": 0.082, "U 5f": 0.92, "P 3p": 0.027}}, "structure": {"cell": {"a": 14.726, "b": 3.969, "c": 7.468, "beta": 110.6}, "sites": [["Ba", "4i", 0.1356, 0, 0.573], ["U", "2a", 0, 0, 0], ["Be", "4i", 0.3244, 0, 0.0199], ["P", "4i", 0.2037, 0, 0.1511], ["P", "4i", 0.4743, 0, 0.2353]], "relaxed_in": "r²SCAN", "starting_structure": "a calculated one from the Alexandria database"}, "ground_state": {"method": "r²SCAN", "program": "our DFT code", "energy_above_hull_meV_per_atom": 17, "magnetic_order": "ferromagnetic", "kind_of_order_is_decided_in_this_method": false}, "notes_on_the_results": {"notes": ["Part of U 6d lies far down, among the s bands, which pull its lower mark down to −10.5 eV, and can pull its centre too, which comes out at −4.40 eV, so neither is given as a value.", "Within 1.5 eV of the Fermi level the density of states, per eV and atom and averaged over about 0.1 eV, is highest (1.41) at +1.20 eV. Within 1.5 eV of the Fermi level it is lowest (0.081) at −0.25 eV.", "The remaining notes are on the crystal's structure and ground state.", "The ground state's moments on uranium are the spins alone, without the orbital moments that spin–orbit coupling brings. The real moments on uranium, and their order, may be quite different, and in many such metals they vanish.", "The magnetic order is undecided, since the lowest states are too close to rank with confidence.", "Spin–orbit coupling takes the ground state's density of states at the Fermi level from 0.16 to 0.20 per eV per atom."]}, "run_times": {"this_property": ["Our DFT code, r²SCAN single point with density of states, 2 runs (9 atoms, 405 k-points, 2,890-point k-mesh for the density of states, spin-polarised): 3.4 to 3.5 min each on 16 vCPUs (Intel Xeon).", "Of these, the runs added for the analysis of the shells (methods run: r²SCAN) used 56 vCPU-minutes.", "Of these, the runs added for the analysis of the Fermi level (methods run: r²SCAN) used 54 vCPU-minutes.", "A calculation may also rest on runs that weren't added for it."]}}